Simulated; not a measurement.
{"formula": "LiCuRu2O6", "space_group": "Cm", "property": "band gap", "method": {"name": "HSE06, without phonons or spin–orbit coupling", "program": "dft", "known_error": "In our tests HSE06 left no gap in two magnets that are measured to have one of about 1 eV or more."}, "notes": ["The calculation keeps the crystal's symmetry, so it could miss a gap that needs orbitals or charges to order, or atoms to pair.", "Spin–orbit coupling, which is left out, can open a gap in a partly filled 4d or 5d shell.", "The remaining notes are on the crystal's structure and ground state.", "r²SCAN binds monovalent Cu in oxides too weakly against divalent Cu and the metal, by about 0.1 eV for each Cu atom in our test against measurement. So it makes Cu₂O unstable against CuO and Cu, though the real one is stable.", "Without a U, r²SCAN can turn an insulating oxide or halide with moments into a metal.", "r²SCAN can give a metal moments that are too large, or that the real one lacks, and can choose the wrong order."], "caution": "The crystal's structure or ground state is in some doubt; see the notes after the results.", "structure": {"cell": {"a": 17.152, "b": 2.865, "c": 5.82, "beta": 102.71}, "sites": [["Li", "2a", 0, 0, 0], ["Cu", "2a", 0.3002, 0, 0.4294], ["Ru", "2a", 0.6229, 0, 0.3622], ["Ru", "2a", 0.9781, 0, 0.5128], ["O", "2a", 0.0978, 0, 0.5772], ["O", "2a", 0.1191, 0, 0.1359], ["O", "2a", 0.4742, 0, 0.7431], ["O", "2a", 0.4984, 0, 0.2793], ["O", "2a", 0.7342, 0, 0.4801], ["O", "2a", 0.8673, 0, 0.3816]], "relaxed_in": "r²SCAN", "starting_structure": "a calculated one from the Alexandria database"}, "values": {"band_gap_eV": 0.0}, "ground_state": {"method": "r²SCAN", "program": "dft", "energy_above_hull_meV_per_atom": 110, "band_gap_eV": 0.0, "magnetic_order": "antiferromagnetic"}, "notes_on_the_results": {"notes": ["The remaining notes are on the crystal's structure and ground state.", "Against the structure on which the magnetic orders were first compared, the lowest one's relaxation shifts atoms by up to 0.09 Å.", "The ground state leaves out spin–orbit coupling, which is strong on Ru, and can change or remove the moments, and with them the order and any gap."]}, "run_times": {"this_property": ["HSE06 single point with band energies (20 atoms, 70 k-points, bands at 10 k-points, spin-polarised): 70 s on 16 vCPUs (AMD EPYC).", "HSE06 single point with band energies (20 atoms, 70 k-points, bands at 10 k-points, spin-polarised): 48 s on 32 vCPUs (AMD EPYC).", "PBEsol+U single point, 5 runs (20 atoms, 15 k-points, spin-polarised): 6 to 12 s each on 4 vCPUs (AMD EPYC), summing to 46 s.", "PBEsol+U search for the lowest filling of the orbitals (20 atoms, 15 k-points, spin-polarised, light settings): 42 s on 4 vCPUs (AMD EPYC).", "PBEsol+U single point (20 atoms, 15 k-points, spin-polarised): 25 s on 4 vCPUs (AMD EPYC).", "Together these used 52 vCPU-minutes."]}}